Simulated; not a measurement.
{"formula": "C18H12MnN2O4", "space_group": "P-1", "property": "magnetic ordering temperature, exchange couplings and magnons", "method": {"name": "r²SCAN+rVV10 fit to collinear orders' energies, with a classical Monte Carlo", "program": "The DFT code and UppASD 6.0.2", "known_error": "On insulators in our tests, it came within a quarter of the measured ordering temperature for 8 of 17, and was mostly too high."}, "notes": ["The couplings are from the energies of collinear orders, with the relaxed crystal held. 12 runs were made, in cells of up to 148 atoms. The k-meshes have 8 to 12 points.", "The Curie–Weiss temperature is much rougher than an ordering temperature, and can have the wrong sign where couplings compete.", "With the same couplings, quantum spins S would have mean-field and Curie–Weiss temperatures (S + 1)/S times as large as these classical ones.", "For Cr, Mn, Fe and Ni, r²SCAN's couplings are about 1.2 to 2.2 times too strong (judging by Alaei et al., arXiv:2504.15764). Classical spins order too low, which partly hides that in the temperature.", "The remaining notes are on the crystal's structure and ground state.", "Without a U, the gap in r²SCAN+rVV10 of a compound with moments on an open d shell can be several times too narrow.", "r²SCAN+rVV10 can choose the wrong magnetic order, or give one to a crystal that really has none."], "caution": "Some of these results are doubtful; see the notes after them.", "values": {"neel_temperature_K": null}, "structure": {"cell": {"a": 8.578, "b": 9.043, "c": 11.58, "alpha": 88.64, "beta": 112.67, "gamma": 107.5}, "sites": [["N", "2i", 0.2231, 0.3451, 0.0485], ["N", "2i", 0.2028, 0.6082, 0.311], ["H", "2i", 0.0553, 0.1406, 0.0741], ["H", "2i", 0.0172, 0.4395, 0.3535], ["H", "2i", 0.049, 0.7435, 0.5163], ["H", "2i", 0.0794, 0.8918, 0.7065], ["H", "2i", 0.2432, 0.1362, 0.2931], ["H", "2i", 0.2086, 0.457, 0.5793], ["H", "2i", 0.3804, 0.1914, 0.4928], ["H", "2i", 0.3334, 0.9616, 0.1376], ["H", "2i", 0.4158, 0.7928, 0.831], ["H", "2i", 0.3819, 0.4376, 0.7396], ["H", "2i", 0.4139, 0.5448, 0.0423], ["H", "2i", 0.4054, 0.7778, 0.2857], ["Mn", "2i", -0.0234, 0.6224, 0.1319], ["C", "2i", 0.0183, 0.0841, 0.6063], ["C", "2i", 0.0364, 0.1781, 0.7175], ["C", "2i", 0.0261, 0.8555, 0.51], ["C", "2i", 0.0439, 0.9384, 0.6161], ["C", "2i", 0.1803, 0.2337, 0.1195], ["C", "2i", 0.1518, 0.5201, 0.3926], ["C", "2i", 0.2174, 0.7133, 0.9692], ["C", "2i", 0.2876, 0.2332, 0.2446], ["C", "2i", 0.2601, 0.5304, 0.5185], ["C", "2i", 0.3799, 0.4576, 0.1019], ["C", "2i", 0.3608, 0.863, 0.9827], ["C", "2i", 0.368, 0.7095, 0.3546], ["C", "2i", 0.4482, 0.3538, 0.3015], ["C", "2i", 0.4079, 0.9793, 0.0785], ["C", "2i", 0.4534, 0.8845, 0.9042], ["C", "2i", 0.433, 0.6361, 0.565], ["C", "2i", 0.4945, 0.467, 0.2257], ["C", "2i", 0.5135, 0.2733, 0.5208], ["O", "2i", 0.035, 0.8837, 0.2093], ["O", "2i", 0.1197, 0.3233, 0.7309], ["O", "2i", 0.16, 0.6178, 0.8729], ["O", "2i", 0.1678, 0.6881, 0.0589]], "relaxed_in": "r²SCAN+rVV10", "starting_structure": "a measured one from the Crystallography Open Database"}, "ground_state": {"method": "r²SCAN+rVV10", "program": "dft", "energy_above_hull_meV_per_atom": 203, "magnetic_order": "antiferromagnetic"}, "notes_on_the_results": {"notes": ["The fit is too poor for any of the figures below to be given as a value. Such a misfit comes from couplings of more than two spins, from orbitals that are filled differently in different orders, or from longer couplings than could be fitted.", "They are fitted to E = −Σ J e·e over pairs of unit vectors, so a positive J favours parallel spins. There are 4 couplings, out to 8.6 Å, which take in those of longer bonds. Of the couplings, 2 are too small to tell from none, and taken as none. The fit misses the energies by 0.38 meV per spin, where those energies span 4.6 meV per spin. The spins are Mn 5.0 μB, by the orders' net moments.", "The chief couplings in meV, each with the first atom's number of such neighbours and how their spins lie: Mn–Mn −3.68 (1 at 4.02 Å, opposed), −0.56 (1 at 7.38 Å, opposed).", "All of one atom's couplings add up to: Mn +4.24 meV. In such a sum each counts as positive where it favours this order. In the model, parallel spins lie 4.2 meV per spin above this order, with the structure held.", "In the model this order is stable against every small turn, so no spiral, canting or other order lies lower.", "In a classical Monte Carlo (UppASD) it orders at 0.34 K, against 16 K in mean field. Its couplings of over a twentieth of the strongest join the spins only into chains. The Monte Carlo's figure then rests on what little holds the order together, and on the shape of the sample that was simulated, so it isn't given as a value. Whether and where the real crystal orders would also depend on quantum fluctuations and on the anisotropy, which is left out. The Curie–Weiss temperature is −16 K for these classical spins.", "Magnons, by UppASD's linear spin-wave theory without anisotropy: their band is 1.1 meV wide, and long waves travel at 0.79 km/s in the fastest direction. The long waves' speed in the slowest direction couldn't be settled.", "The remaining notes are on the crystal's structure and ground state.", "The crystal's relaxation moved far from the starting structure.", "Its volume ends 10% smaller and its cell's b ends 12% shorter than in the measured structure from which it began, which is beyond the usual error."]}, "run_times": {"this_property": ["r²SCAN+rVV10 single point, 12 runs (spin-polarised): from 14 s (74 atoms, 12 k-points) to 42 s (148 atoms, 12 k-points) on 16 vCPUs (AMD EPYC), summing to 6.1 min.", "UppASD, classical Heisenberg Monte Carlo temperature scan with the model's ground state and spin waves (4 spins and 4 couplings per cell, supercells of some thousands of spins): 25 s on 16 vCPUs (AMD EPYC).", "Together these used 1.7 vCPU-hours."]}}